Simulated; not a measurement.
{"formula": "LaMnRhSi2", "space_group": "I-4m2", "property": "altermagnetism and spin splitting", "method": {"name": "r²SCAN", "program": "dft", "known_error": "Its classing of a given order agreed with a second analysis for all 137 antiferromagnets in our tests, so it is as sure as the calculated order and structure."}, "notes": ["These values belong to the calculated collinear order, which may well not be the real one, and another order would have others.", "In the calculated order, spins are opposed in half of the Mn–Mn pairs at 4.11 Å and in all at 5.82 Å. The real crystal's pattern can be another.", "The remaining notes are on the crystal's structure and ground state.", "r²SCAN can give a metal moments that are too large, or that the real one lacks, and can choose the wrong order."], "caution": "The crystal's structure or ground state is in some doubt; see the notes after the results.", "structure": {"cell": {"a": 4.113, "c": 10.518}, "sites": [["La", "2a", 0, 0, 0], ["Mn", "2c", 0, 0.5, 0.25], ["Rh", "2d", 0, 0.5, 0.75], ["Si", "4e", 0, 0, 0.3786]], "relaxed_in": "r²SCAN", "starting_structure": "a calculated one, made by putting other elements into a structure from the Materials Project or the Crystallography Open Database and relaxing it with the learned potential PET-OMat"}, "values": {"is_altermagnet": false, "largest_spin_moment_within_a_sphere_μB": 3.39}, "ground_state": {"method": "r²SCAN", "program": "dft", "energy_above_hull_meV_per_atom": 0, "magnetic_order": "antiferromagnetic"}, "notes_on_the_results": {"notes": ["It isn't an altermagnet, since a translation takes one spin's atoms to the other's, which makes the two spins' bands the same at every k-point. None of the orders that were searched is one.", "The remaining notes are on the crystal's structure and ground state.", "In its magnetic order, a distortion shifts atoms by up to 0.01 Å, which is averaged out in the structure that is given."]}}